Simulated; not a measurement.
{"material": "amorphous SiO₂/largely crystalline HfO₂ with an oxide layer of 75% P and 25% Li", "family": "dipole layers between amorphous silica and largely crystalline hafnia", "design": {"dopant": "Li", "codopant": "P", "share": 75}, "added_cations_1e14_per_cm2": {"Li": 1.81, "P": 5.44}, "method": "Learned potentials made this structure. NEP89 quenched the two films, and PET-MAD relaxed them, and then, with every mass set to 25 u, melted the middle of the stack at 5000 K, held it at 3200 K for 4.5 ps, cooled it to 1400 K in 9 ps and then to 100 K, and relaxed it. r²SCAN at 500 eV (PAW, Γ point, dipole correction) then relaxed it for up to 12 steps, towards 0.12 eV/Å. Atoms tagged 0 stayed where the potentials put them, and those tagged 2 moved as one body. The undoped stacks' and crystalline oxides' values were calculated beforehand in the DFT code, with the same PAW files. A threshold shift is the vacuum step of a blank, which is the same stack with a layer of HfO₂, less this stack's. In trials with P alone, no chain of bonds joined the silica to the hafnia in 3 of 16 cells. The shift of such a cell is that of two separate faces with the oxide between them, and not of a bonded gate stack.", "check_against_measurements": "This method missed its check: for six elements, differences between mean shifts were 0.32 V off, where 0.25 was allowed and predicting no change gives 0.44. That supports a large change's direction, and not its size. The other quantities are unchecked. No measured shift was compared for Li. No measured shift was compared for P.", "limits": "There is no silicon channel, gate metal or fixed charge, and the layer was put at the interface by hand. The potentials have no explicit long-range electrostatics. PET-MAD's energies favour large dipoles more than r²SCAN's do, so it probably exaggerates differences between layers. The slab's free faces can set its gap. The melt's height is fixed by an assumed volume for each oxide, which the added thickness mostly repeats.", "note": "This is one small glass. Its step scatters from glass to glass by 0.6 to 1.2 V, depending on the layer, so only the mean of many is a prediction. A state's shares are as the DFT code divides it among the atoms, and another division would give other shares.", "zero_of_the_shifts": "The blank only adds HfO₂ to HfO₂, which should shift nothing, yet its vacuum step lies 0.26 ± 0.05 V from that of the stack with no layer, for an unknown cause. So the zero of these shifts is unsure by about that much, and those from the blank were mostly more negative than the measured ones.", "threshold_shift_of_all_cells_V": {"mean": -0.681, "standard_error": 0.123, "cells": 127, "mean_from_the_stack_with_no_layer": -0.417}, "r2SCAN": {"vacuum_step_hafnia_less_silica_eV": -2.193, "slab_gap_eV": 2.568, "highest_filled_state_shares": {"O": 0.93, "Si": 0.05, "Hf": 0.0, "Li": 0.02, "P": 0.0}, "lowest_empty_state_shares": {"O": 0.39, "Si": 0.0, "Hf": 0.6, "Li": 0.0, "P": 0.0}, "threshold_shift_V": 1.459, "largest_force_left_eV_per_angstrom": 0.157, "dopants": {"Li": {"effective_coordination_number": 2.47, "oxygen_bond_angstrom": 1.826, "share_of_its_oxygens_on_Si": 0.4, "share_of_its_oxygens_on_Hf": 0.0}, "P": {"effective_coordination_number": 3.88, "oxygen_bond_angstrom": 1.534, "share_of_its_oxygens_on_Si": 0.24, "share_of_its_oxygens_on_Hf": 0.48}}, "Si_O_Si_bridges": 44, "oxygens_on_one_Si": 8, "O_O_bonds": 0}, "structure_from_the_learned_potentials": {"cell_angstrom": [10.5, 10.5, 30.0], "elements": "O O Si O O O O O O O Si O O O Si Si O O Si Si O O Si Si O O Si O Si Si O Si Si Si Si Si O Si Si O Si O Si O O O O O Si O O O O O O Si O O O O O O O Si O O Si O O O O O O Hf Hf Hf O O O Hf O O O O O Hf O O O Hf Hf Hf O O O Hf O O O O O Hf O O O O O O O Hf O O O O Hf O Hf O O Hf Hf O O O Hf O O O O O Hf O Hf Hf Hf Hf O Hf O O O Hf O Hf O O Li O O P P O O O Li O P O P O P O P O O O O O", "tags": "101000101101001011110110100000111000111111111010111100001000001000010111221122212111221111121222212112122121221211111212211122222221111211122221111111111111111111111111", "positions_angstrom": [[8.445, 8.737, 10.242], [10.096, 2.97, 6.295], [2.628, 1.487, 12.67], [10.276, 7.886, 8.418], [8.275, 9.634, 7.774], [0.673, 5.413, 7.536], [8.1, 4.715, 10.624], [6.567, 9.819, 5.63], [1.232, 6.286, 9.975], [2.026, 2.806, 13.342], [7.968, 6.648, 6.644], [8.398, 6.8, 12.093], [10.433, 0.871, 7.839], [6.603, 4.826, 8.636], [6.09, 9.749, 12.342], [10.237, 1.318, 6.284], [7.387, 4.621, 17.507], [7.684, 2.366, 12.855], [9.205, 1.812, 12.712], [2.206, 5.518, 11.011], [8.426, 7.992, 5.788], [5.446, 2.62, 14.02], [6.85, 3.49, 13.631], [3.906, 7.888, 8.194], [3.432, 6.472, 11.491], [9.047, 0.356, 5.66], [1.273, 0.52, 8.67], [5.052, 3.951, 6.814], [8.095, 9.594, 6.162], [8.754, 8.41, 8.726], [6.613, 4.816, 12.771], [4.678, 7.447, 11.098], [3.14, 2.632, 9.947], [2.573, 0.771, 6.13], [4.541, 2.48, 7.265], [5.128, 10.182, 6.295], [3.478, 1.878, 11.364], [0.323, 10.283, 11.442], [8.681, 8.371, 11.807], [7.599, 9.211, 12.637], [7.276, 5.725, 11.552], [5.017, 8.492, 12.308], [0.835, 3.896, 13.254], [2.812, 4.174, 10.3], [1.352, 5.125, 12.353], [2.347, 10.496, 7.566], [3.601, 0.947, 13.923], [4.578, 6.407, 8.045], [7.895, 3.84, 9.242], [10.063, 3.182, 12.599], [6.029, 6.547, 10.909], [7.383, 2.384, 9.303], [7.896, 7.128, 8.213], [5.435, 1.147, 6.977], [3.135, 2.264, 6.469], [9.962, 4.317, 7.257], [9.641, 0.907, 11.429], [4.354, 2.448, 8.871], [2.32, 7.533, 7.955], [6.473, 6.124, 6.286], [8.878, 5.3, 6.534], [1.109, 0.936, 5.449], [4.239, 8.273, 9.748], [0.96, 6.769, 8.43], [9.624, 3.639, 8.704], [4.681, 8.892, 7.18], [5.628, 5.337, 7.437], [1.84, 1.896, 9.335], [3.78, 10.468, 5.371], [10.213, 8.903, 12.072], [7.418, 3.944, 15.099], [0.909, 10.058, 9.935], [5.857, 5.686, 22.619], [7.112, 2.184, 24.2], [9.99, 0.099, 15.698], [5.907, 2.204, 20.458], [8.58, 5.688, 22.805], [5.858, 2.185, 22.618], [5.82, 0.436, 24.575], [3.349, 7.413, 19.309], [5.818, 7.441, 24.574], [1.308, 9.859, 16.297], [10.163, 2.186, 18.955], [10.122, 4.003, 20.848], [0.565, 3.937, 24.566], [9.696, 7.437, 23.093], [10.042, 9.232, 18.978], [9.894, 7.508, 20.985], [7.695, 2.028, 19.605], [0.883, 2.114, 20.537], [8.909, 0.513, 19.04], [7.114, 9.183, 24.2], [7.569, 9.642, 19.723], [3.332, 2.188, 22.814], [5.861, 9.182, 22.617], [9.695, 3.937, 23.092], [0.566, 0.436, 24.567], [4.555, 7.37, 21.013], [8.582, 9.186, 22.806], [4.753, 3.804, 20.938], [5.15, 1.025, 15.953], [4.444, 7.44, 23.104], [1.989, 0.474, 20.442], [8.262, 7.435, 24.623], [3.007, 3.937, 24.626], [4.446, 5.672, 18.904], [5.819, 3.939, 24.575], [2.235, 3.389, 19.833], [8.26, 3.937, 24.619], [1.857, 9.186, 24.2], [7.221, 4.319, 20.18], [0.565, 7.437, 24.567], [6.994, 7.234, 20.336], [5.684, 5.635, 15.942], [5.797, 5.588, 20.496], [4.004, 2.821, 17.273], [8.814, 3.876, 18.93], [0.608, 5.681, 22.61], [6.626, 8.305, 15.376], [1.858, 5.684, 24.199], [7.114, 5.687, 24.2], [1.914, 7.583, 20.724], [5.068, 0.458, 20.99], [8.137, 6.265, 15.636], [9.695, 0.438, 23.094], [3.33, 9.189, 22.814], [3.006, 0.437, 24.629], [3.331, 5.688, 22.813], [0.605, 2.185, 22.612], [8.261, 0.435, 24.622], [4.446, 0.438, 23.106], [5.398, 1.249, 18.505], [8.622, 7.753, 19.311], [0.897, 9.353, 20.49], [5.814, 9.086, 20.446], [4.447, 3.939, 23.103], [0.404, 4.285, 14.787], [2.963, 4.311, 18.332], [9.788, 3.959, 17.03], [0.607, 9.182, 22.612], [8.578, 2.186, 22.806], [1.859, 2.186, 24.198], [3.004, 7.437, 24.628], [0.544, 5.879, 20.445], [1.846, 5.922, 18.848], [9.488, 5.852, 19.114], [5.013, 7.49, 15.771], [5.884, 0.23, 11.176], [3.236, 0.42, 17.41], [7.923, 7.867, 15.935], [0.449, 3.51, 16.174], [8.745, 0.526, 17.083], [9.16, 8.645, 15.465], [5.903, 0.079, 13.848], [6.358, 1.068, 9.714], [4.736, 8.769, 18.891], [4.451, 1.394, 17.357], [2.11, 8.952, 18.494], [7.076, 5.138, 16.107], [3.459, 8.508, 16.437], [5.044, 1.181, 14.388], [7.919, 7.844, 17.48], [2.536, 9.468, 17.097], [1.764, 4.024, 16.778], [9.474, 0.887, 13.997], [9.938, 0.439, 20.971], [0.48, 2.009, 15.942], [1.559, 0.316, 12.39]]}, "structure_after_r2SCAN": {"cell_angstrom": [10.5, 10.5, 30.0], "elements": "O O Si O O O O O O O Si O O O Si Si O O Si Si O O Si Si O O Si O Si Si O Si Si Si Si Si O Si Si O Si O Si O O O O O Si O O O O O O Si O O O O O O O Si O O Si O O O O O O Hf Hf Hf O O O Hf O O O O O Hf O O O Hf Hf Hf O O O Hf O O O O O Hf O O O O O O O Hf O O O O Hf O Hf O O Hf Hf O O O Hf O O O O O Hf O Hf Hf Hf Hf O Hf O O O Hf O Hf O O Li O O P P O O O Li O P O P O P O P O O O O O", "tags": "101000101101001011110110100000111000111111111010111100001000001000010111221122212111221111121222212112122121221211111212211122222221111211122221111111111111111111111111", "positions_angstrom": [[8.477, 8.74, 10.239], [10.096, 2.97, 6.295], [2.609, 1.531, 12.615], [10.276, 7.886, 8.418], [8.275, 9.634, 7.774], [0.673, 5.413, 7.536], [8.248, 5.022, 10.518], [6.567, 9.819, 5.63], [1.248, 6.311, 9.97], [1.988, 2.851, 13.251], [7.968, 6.648, 6.644], [8.383, 6.928, 12.196], [10.433, 0.871, 7.839], [6.603, 4.826, 8.636], [6.078, 9.823, 12.214], [10.237, 1.318, 6.284], [7.4, 4.852, 17.35], [7.702, 2.458, 12.738], [9.205, 1.907, 12.481], [2.253, 5.556, 10.972], [8.426, 7.992, 5.788], [5.403, 2.75, 13.753], [6.845, 3.585, 13.468], [3.906, 7.888, 8.194], [3.502, 6.479, 11.443], [9.047, 0.356, 5.66], [1.273, 0.52, 8.67], [5.052, 3.951, 6.814], [8.095, 9.594, 6.162], [8.754, 8.41, 8.726], [6.629, 4.911, 12.62], [4.702, 7.514, 11.064], [3.126, 2.649, 9.925], [2.573, 0.771, 6.13], [4.541, 2.48, 7.265], [5.128, 10.182, 6.295], [3.49, 1.899, 11.331], [0.335, 10.317, 11.392], [8.692, 8.468, 11.817], [7.602, 9.374, 12.552], [7.329, 5.889, 11.492], [5.023, 8.545, 12.298], [0.809, 3.939, 13.091], [2.818, 4.195, 10.267], [1.4, 5.208, 12.32], [2.347, 10.496, 7.566], [3.594, 1.036, 13.875], [4.578, 6.407, 8.045], [7.945, 3.936, 9.315], [10.085, 3.263, 12.316], [6.093, 6.702, 10.832], [7.439, 2.54, 9.735], [7.896, 7.128, 8.213], [5.435, 1.147, 6.977], [3.135, 2.264, 6.469], [9.962, 4.317, 7.257], [9.66, 0.938, 11.257], [4.354, 2.448, 8.871], [2.32, 7.533, 7.955], [6.473, 6.124, 6.286], [8.878, 5.3, 6.534], [1.109, 0.936, 5.449], [4.217, 8.32, 9.732], [0.96, 6.769, 8.43], [9.624, 3.639, 8.704], [4.681, 8.892, 7.18], [5.628, 5.337, 7.437], [1.825, 1.909, 9.328], [3.78, 10.468, 5.371], [10.223, 8.98, 12.093], [7.346, 4.012, 14.971], [0.956, 10.029, 9.916], [6.085, 5.797, 22.3], [7.34, 2.295, 23.882], [10.107, 0.108, 15.384], [6.081, 2.356, 20.142], [8.808, 5.799, 22.487], [6.086, 2.296, 22.299], [6.048, 0.546, 24.256], [3.569, 7.592, 18.958], [6.046, 7.552, 24.256], [1.443, 9.884, 15.983], [10.336, 2.3, 18.67], [10.196, 4.091, 20.591], [0.793, 4.048, 24.248], [9.925, 7.547, 22.774], [10.265, 9.325, 18.696], [10.139, 7.57, 20.669], [7.819, 2.084, 19.191], [1.046, 2.277, 20.234], [9.107, 0.595, 18.733], [7.342, 9.294, 23.882], [7.82, 9.7, 19.447], [3.561, 2.298, 22.496], [6.089, 9.292, 22.298], [9.923, 4.047, 22.774], [0.794, 0.547, 24.249], [4.775, 7.49, 20.684], [8.81, 9.296, 22.488], [4.876, 3.926, 20.633], [5.287, 1.271, 15.763], [4.672, 7.55, 22.786], [2.173, 0.673, 20.088], [8.49, 7.545, 24.304], [3.235, 4.047, 24.308], [4.57, 5.789, 18.606], [6.047, 4.05, 24.257], [2.161, 3.924, 19.662], [8.488, 4.047, 24.3], [2.085, 9.296, 23.881], [7.327, 4.316, 19.965], [0.793, 7.547, 24.249], [7.201, 7.283, 19.972], [5.69, 5.791, 15.734], [5.952, 5.695, 20.161], [3.861, 3.0, 16.885], [8.918, 3.951, 18.682], [0.836, 5.791, 22.292], [6.734, 8.448, 15.201], [2.086, 5.795, 23.88], [7.342, 5.797, 23.881], [2.15, 7.692, 20.403], [5.314, 0.56, 20.686], [8.157, 6.333, 15.356], [9.924, 0.548, 22.776], [3.558, 9.3, 22.496], [3.234, 0.548, 24.311], [3.559, 5.799, 22.494], [0.833, 2.295, 22.294], [8.49, 0.546, 24.303], [4.674, 0.548, 22.787], [5.332, 1.614, 18.266], [8.869, 7.814, 19.019], [1.132, 9.479, 20.172], [6.052, 9.195, 20.143], [4.675, 4.05, 22.784], [0.309, 4.28, 14.609], [2.986, 4.551, 18.02], [9.596, 3.809, 16.713], [0.835, 9.292, 22.294], [8.806, 2.296, 22.487], [2.087, 2.297, 23.88], [3.233, 7.547, 24.309], [0.811, 5.918, 20.089], [2.004, 6.232, 18.384], [9.73, 5.89, 18.799], [5.102, 7.626, 15.416], [5.801, 0.211, 10.995], [3.327, 0.559, 17.067], [8.046, 7.941, 15.655], [0.376, 3.489, 15.974], [8.9, 0.504, 16.793], [9.277, 8.666, 15.089], [5.913, 0.217, 13.682], [6.217, 1.313, 9.699], [4.95, 8.966, 18.597], [4.444, 1.633, 17.067], [2.285, 9.149, 18.245], [7.073, 5.268, 15.915], [3.606, 8.583, 16.244], [5.062, 1.323, 14.202], [8.18, 7.928, 17.191], [2.666, 9.584, 16.814], [1.552, 4.14, 16.707], [9.526, 1.024, 13.79], [10.158, 0.571, 20.662], [0.597, 2.008, 15.75], [1.549, 0.351, 12.365]]}, "run_times": ["melt and quench of 2 cells with the learned potential PET-MAD, 64 runs (168 atoms): 2,181 to 4,657 s each on 4 vCPUs (AMD EPYC, Intel Xeon).", "r²SCAN relaxation, 128 runs (168 atoms): 106 to 568 s each on 16 vCPUs (AMD EPYC, Intel Xeon).", "HSE06 single point, 4 runs (168 atoms): 390 to 736 s each on 16 vCPUs (AMD EPYC, Intel Xeon)."]}